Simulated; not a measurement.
{"formula": "Sc3Cu4Zn2", "space_group": "C2/m", "property": "electric field gradients and quadrupole couplings", "method": {"name": "r²SCAN", "program": "dft", "known_error": "In our tests on 74 crystals, 83 quadrupole couplings of various elements lay typically 10% from the measured ones, and within 25% four times in five, though small ones can be far off."}, "notes": ["The gradients are for atoms at rest. Vzz is the tensor's principal value of largest size. A coupling is the size of eQVzz/h, for the isotope's tabulated quadrupole moment Q (Stone, IAEA, INDC(NDS)-0833, 2021). A site's number counts its element's sites in the structure's order."], "caution": "Some of these results are doubtful; see the notes after them.", "structure": {"cell": {"a": 9.688, "b": 4.228, "c": 7.892, "beta": 117.78}, "sites": [["Sc", "2a", 0, 0, 0], ["Sc", "4i", 0.3494, 0, 0.3136], ["Cu", "4i", 0.0688, 0, 0.4023], ["Cu", "4i", 0.2682, 0, 0.934], ["Zn", "4i", 0.3558, 0, 0.6891]], "relaxed_in": "r²SCAN", "starting_structure": "a calculated one from the Alexandria database"}, "values": {"sites": {"Sc1": {"Vzz_1e21_V_per_m2": -1.94, "asymmetry": 0.64, "isotope": "45Sc", "quadrupole_coupling_size_MHz": 10.3, "highest_NQR_line_MHz": 2.11}, "Sc2": {"Vzz_1e21_V_per_m2": 1.17, "asymmetry": 0.19, "isotope": "45Sc", "quadrupole_coupling_size_MHz": 6.21, "highest_NQR_line_MHz": 1.33}, "Cu1": {"Vzz_1e21_V_per_m2": 5.57, "asymmetry": 0.01, "Vzz_axis": "towards a neighbouring Zn", "isotope": "63Cu", "quadrupole_coupling_size_MHz": 29.6, "highest_NQR_line_MHz": 14.8}, "Cu2": {"Vzz_1e21_V_per_m2": 7.26, "asymmetry": 0.12, "Vzz_axis": "at 83° to its shortest bond (to Zn)", "isotope": "63Cu", "quadrupole_coupling_size_MHz": 38.6, "highest_NQR_line_MHz": 19.4}, "Zn": {"Vzz_1e21_V_per_m2": 7.81, "asymmetry": 0.23, "isotope": "67Zn", "quadrupole_coupling_size_MHz": 23.0, "highest_NQR_line_MHz": 6.84}}}, "ground_state": {"method": "r²SCAN", "program": "dft", "energy_above_hull_meV_per_atom": 35, "magnetic_order": "none"}, "notes_on_the_results": {"notes": ["By Löwdin's projections, Cu1's d orbitals hold 9.74 electrons, and dxy + dx²−y² − (dxz + dyz)/2 − dz² is −0.02, with z along the axis of Vzz; Cu2's d orbitals hold 9.72 electrons, and dxy + dx²−y² − (dxz + dyz)/2 − dz² is −0.02, with z along the axis of Vzz. These counts move charge from anions to cations, so they compare only between sites with like neighbours, and to about 0.03 electron. A positive imbalance makes Vzz more positive, but uneven p orbitals, which aren't counted, often outweigh it.", "At Sc1, Sc2 and Zn, a coarser mesh of k-points may change the gradient by up to a quarter, or by 0.04 × 10²¹ V/m² where it is small."]}, "run_times": {"this_property": ["r²SCAN single point with electric field gradients, 2 runs (9 atoms): 31 s (1,536 k-points) and 48 s (3,267 k-points) on 16 vCPUs (AMD EPYC).", "r²SCAN single point (9 atoms, 720 k-points): 20 s on 16 vCPUs (AMD EPYC).", "Together these used 26 vCPU-minutes."]}}